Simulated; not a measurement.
{"formula": "YPt5Al", "space_group": "P4/mmm", "property": "plasma frequency and Fermi velocity", "method": {"name": "r²SCAN", "program": "The DFT code and BoltzTraP2 26.3.1", "known_error": "In our tests on 28 metals, its plasma frequencies missed the measured ones by 13% in the median and were mostly too high, most of all in the magnets Fe and FeSn, at 1.7 and 2.6 times the measured."}, "notes": ["BoltzTraP2 interpolated the bands from 175 irreducible k-points. The sums over the Fermi surface are at 300 K, without spin–orbit coupling. The plasma frequency is Drude's, unscreened. All electrons are taken to have one mean free path λ, which isn't calculated. Correlations that make electrons heavier are left out."], "values": {"plasma_frequency_eV": 4.7, "rms_fermi_velocity_1e5_m_per_s": 5.12, "resistivity_times_mean_free_path_1e-16_ohm_m2": 13.1, "lowest_plasma_frequency_eV": 3.72, "highest_plasma_frequency_eV": 5.13, "resistivity_times_mean_free_path_along_best_axis_1e-16_ohm_m2": 12.0, "resistivity_times_mean_free_path_along_worst_axis_1e-16_ohm_m2": 16.0}, "structure": {"cell": {"a": 4.027, "c": 7.271}, "sites": [["Y", "1a", 0, 0, 0], ["Pt", "1c", 0.5, 0.5, 0], ["Pt", "4i", 0, 0.5, 0.2932], ["Al", "1d", 0.5, 0.5, 0.5]], "relaxed_in": "r²SCAN", "starting_structure": "a calculated one from the Alexandria database"}, "ground_state": {"method": "r²SCAN", "program": "dft", "energy_above_hull_meV_per_atom": 65, "magnetic_order": "none"}, "notes_on_the_results": {"notes": ["The plasma frequency is 5.13 eV in the ab plane and 3.72 along c, with a root mean square of 4.70. On their own k-mesh, these sums have 0.54 states per eV and atom at the Fermi level.", "The resistivity times λ is 12.0 × 10⁻¹⁶ Ω m² in the ab plane and 16.0 along c, with a harmonic mean of 13.1."]}, "run_times": {"this_property": ["r²SCAN single point with band energies, 2 runs (7 atoms, 384 k-points): 23 s (bands at 75 k-points) and 25 s (bands at 175 k-points) on 4 vCPUs (Intel Xeon).", "r²SCAN single point with band energies (7 atoms, 384 k-points, bands at 320 k-points): 7 s on 16 vCPUs (AMD EPYC).", "BoltzTraP2, band interpolation and Boltzmann transport, 2 runs (7 atoms, 5 bands): 6 s (75 irreducible k-points) and 10 s (175 irreducible k-points) on 4 vCPUs (Intel Xeon).", "Together these used 6.1 vCPU-minutes."]}}